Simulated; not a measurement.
{"fragment": "AlI3", "formula": "AlI3", "face": "NiAl(100)", "about": "Part of a network of reactions for the thermal atomic layer deposition of NiAl on itself. The slab was cut from the crystal at rev-vdW-DF2's lattice (a = 2.881 Å), and is 8.6 Å thick, with its lowest 57% of atoms held and Al outermost. In rev-vdW-DF2 its surface energy is 26% above that of the lowest face that was tried, (110), at chemical potentials midway between those of the film's equilibria with its two neighbouring solids. In rev-vdW-DF2's tests of this slab with Cl, CO and an adatom, a finer k-mesh than the energies' moved an energy of adsorption by up to 0.02 eV (1.4%), a wider cell (where the site was the same) by 0.007 eV (0.4%), and more held layers by 0.03 eV (1.9%), where the percentages are of those energies' mean size.", "method": "Plane-wave PAW DFT. rev-vdW-DF2 made the structures and vibrations, from starts that learned potentials proposed, and r²SCAN+rVV10, optB88-vdW and RPBE are single points on those structures. optB88-vdW is close kin to rev-vdW-DF2, so their agreement shows little, and RPBE has no dispersion, so it binds large fragments too weakly. A star marks what is adsorbed. Each fragment is alone in its cell on a clean face, where a film that grows is crowded and rough. Energies are electronic, with no zero-point energy unless they say so. The slab is Al48Ni36, with its lowest 48 atoms held, in a cell of 1.00 nm² by 27.5 Å, with a dipole correction. Its k-mesh is 2×2 shifted for structures and 3×3 shifted for energies, which are extrapolated from a Gaussian smearing of 0.2 eV. Each energy had a search for lower electronic states. rev-vdW-DF2's also tested for a magnet, and the other methods have spin only where it found one. Free molecules and solids were relaxed in rev-vdW-DF2 too, in cells and meshes of their own, and each method has one cutoff for them and the slab. Atoms count as bonded within 1.22 times the sum of their covalent radii plus 0.1 Å, and hollows of different stacking aren't told apart. Wavenumbers are with the slab held still, so by the reduced mass the stretch of a bond to one of its atoms is too low, by up to about half where that atom is much the lighter.", "search": "The learned potential PET-MAD relaxed 112 starts, which were made by bringing the free molecule down onto the face, and as that could put its centre on the slab, 48 more that were docked. It then tried 64 changes to the lowest. Another learned potential relaxed 144 more starts. DFT relaxed 4 of the proposed structures.", "known_errors": ["Against 9 binding energies of H, O and small molecules on Ru, Rh and Ir, derived from measurements, the mean absolute error was 0.33 eV (29% of the mean size) in rev-vdW-DF2, 0.49 (43%) in r²SCAN+rVV10, 0.33 (29%) in optB88-vdW and 0.29 (25%) in RPBE. In rev-vdW-DF2, all of them were too strong. RPBE's error is mostly that of NH₃ and two alkanes, which it binds too weakly or not at all. In rev-vdW-DF2, 7 differences between them of over 0.2 eV (0.61 on average) were 25% off, and 100% had the right sign. So rev-vdW-DF2 missed our pass mark (0.2 eV and 25%, with differences under 50% off and 85% right in sign). Trends between faces are barely tested. No measured case had a halogen, a precursor or a large ligand, or was on Mo or a compound.", "In all 26 whole reactions that were checked against tabulated enthalpies (of metal halides, carbonyls and RuO₄), all four methods put the way from the gaseous precursor to the film too far uphill, by a mean 1.6 to 1.9 eV a molecule (47% to 57% of the mean size). Their spread doesn't show this error, and how it's shared among the steps is unknown.", "A random 75 early fragments were searched again, about three times as hard and from another seed. In rev-vdW-DF2 that found a state over 0.1 eV lower (3% of a mean formation energy) in 6 of them, by at most 0.8 eV. The larger ones among them had had about 50 to 65 starts on PET-MAD, where later ones have 112."], "first_starts_that_became_something_else_on_PET-MAD": {"AlI2* + I*": 30, "AlI* + 2 I*": 18, "Al* + 3 I*": 1}, "adsorption_energy_eV": {"reaction": "AlI3(g) → AlI3*", "rev-vdW-DF2": -3.14, "r²SCAN+rVV10": -3.19, "optB88-vdW": -3.18, "RPBE": -1.82, "range": "1.37 eV, 48% of their mean size (0.05 eV without RPBE)", "signs": "agree"}, "formation_energy_eV": {"reaction": "Al(solid) + 3 HI(g) → AlI3* + 1.5 H2(g)", "rev-vdW-DF2": -5.85, "r²SCAN+rVV10": -6.02, "optB88-vdW": -6.13, "RPBE": -4.5, "range": "1.63 eV, 29% of their mean size (0.28 eV without RPBE)", "signs": "agree"}, "desorption": {"about": "Whole, by detailed balance with an ideal gas, assuming that every collision sticks with no barrier, on 15 sites a nm². It may react sooner. The adsorbate's atoms vibrate harmonically on a rigid slab, with imaginary modes and those under 50 cm⁻¹ raised to that, which understates the entropy of what is loosely bound.", "°C": [200, 300, 400], "rev-vdW-DF2_zero_point_change_on_adsorbing_eV": -0.01, "free_energy_of_adsorption_at_10_Pa_eV": {"rev-vdW-DF2": [-1.85, -1.6, -1.35], "r²SCAN+rVV10": [-1.9, -1.65, -1.39], "optB88-vdW": [-1.89, -1.64, -1.39], "RPBE": [-0.53, -0.28, -0.03]}, "log10_rate_constant_per_s": {"rev-vdW-DF2": [-16.1, -10.5, -6.6], "r²SCAN+rVV10": [-16.6, -10.9, -6.9], "optB88-vdW": [-16.6, -10.9, -6.9], "RPBE": [-2.1, 1.1, 3.3], "range": [14.5, 12.0, 10.2], "range_without_RPBE": [0.5, 0.4, 0.3]}}, "in_rev-vdW-DF2": {"bonded": "Al to 1 Al; I to 1 Al (×3)", "bonds_to_the_slab_Å": {"Al1–Al(s)": [2.54], "I2–Al(s)": [2.7], "I3–Al(s)": [2.71], "I4–Al(s)": [2.77]}, "own_bonds_Å": {"Al1–I2": 3.0, "Al1–I3": 3.0, "Al1–I4": 2.75}, "bader_charge_e": -1.61, "bader_charges_e": {"Al1": 0.54, "I2": -0.71, "I3": -0.71, "I4": -0.74}, "work_function_eV": {"clean": 4.22, "with_it": 4.21}, "largest_move_of_a_slab_atom_Å": 0.09, "wavenumbers_cm-1": "25 27 34 41 50 53 74 79 102 133 178 262", "poses_and_their_eV_above_it_on_the_structures_mesh": [["Al to 1 Al; I to 1 Al (×3)", 0.0], ["Al to 1 Al; I to 1 Al (×2)", 0.01], ["Al to 2 Al; I to 2 Al (×2)", 0.12]], "structure_Å": "Al1 0.00 0.00 2.42; I2 2.68 -1.30 2.75; I3 -2.24 1.97 2.75; I4 -1.51 -2.28 2.75; Al(s) 0.26 0.38 -0.08; Al(s) 2.64 -1.25 0.04; Al(s) -2.16 1.95 0.04; Al(s) -1.33 -2.01 0.01"}, "doubts": ["Some of these results are doubtful; see the notes after them."], "notes_on_the_results": {"doubts": ["In DFT 1 of its 4 starts didn't stay whole, and the lowest of those became AlI2* + I*, so this minimum may be a high and short-lived one, whose energy is no guide to how strongly the face binds it."]}, "run_times": ["a search for a fragment's poses with the learned potential PET-MAD (88 atoms): 903 s on 16 vCPUs (Intel Xeon).", "relaxations with a learned potential, and not DFT (88 atoms): 23 s on one shared H100.", "rev-vdW-DF2 relaxation of a slab, 5 runs (84 to 88 atoms): 53 to 119 s each on 16 vCPUs (AMD EPYC, Intel Xeon).", "rev-vdW-DF2 single point on a slab, with a search for lower electronic states, 4 runs (84 to 88 atoms): 37 to 554 s each on 16 vCPUs (AMD EPYC, Intel Xeon).", "r²SCAN+rVV10 single point on a slab, with a search for lower electronic states, 2 runs (84 to 88 atoms): 130 to 138 s each on 16 vCPUs (AMD EPYC).", "optB88-vdW single point on a slab, with a search for lower electronic states, 2 runs (84 to 88 atoms): 73 to 122 s each on 16 vCPUs (Intel Xeon).", "RPBE single point on a slab, with a search for lower electronic states, 2 runs (84 to 88 atoms): 44 to 111 s each on 16 vCPUs (Intel Xeon).", "rev-vdW-DF2 force constants of an adsorbate by finite differences in the DFT code (88 atoms): 280 s on 16 vCPUs (AMD EPYC)."]}